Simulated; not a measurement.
{"formula": "BaAl4O7", "space_group": "Pnma", "property": "point defect", "of": {"defect": "Cl on O's site", "site": ["O", "8d", 0.1097, 0.6134, 0.6454]}, "method": {"name": "DD-RSH-CAM supercell at one k-point, with the atoms held where r²SCAN left them after a search in PBEsol, and corrected for its size", "program": "VASP 6.6.1, with our DFT code for the band gap and the permittivities, and pydefect 0.10.1 for the correction", "known_error": "Seventeen donors' levels were 0.19 eV from measured ones on average, but the six deeper than 0.1 eV were 0.4 off and the worst 1.7."}, "notes": ["In our tests on nine oxides of Zn, Cd or main-group metals, DD-RSH-CAM's gap was always wider than the measured one, by 0.7 eV on average. So this gap may be too wide, and levels may lie nearer one edge or both than is given.", "The remaining notes are on the crystal's structure and ground state.", "The gap in r²SCAN is typically 20 to 30% too narrow, by our tests."], "caution": "Some of these results are doubtful; see the notes after them.", "values": {"host_band_gap_eV": 8.36, "stable_charges": null, "transition_levels": [{"charges": "+1/-1", "above_valence_band_eV": null, "below_conduction_band_eV": null}]}, "structure": {"cell": {"a": 10.264, "b": 12.891, "c": 4.898}, "sites": [["Ba", "4c", 0.1664, 0.25, 0.2266], ["Al", "8d", 0.0922, 0.6319, 0.2937], ["Al", "8d", 0.1569, 0.0016, 0.7997], ["O", "4c", 0.3384, 0.25, 0.7082], ["O", "8d", 0.0693, 0.1162, 0.8024], ["O", "8d", 0.1097, 0.6134, 0.6454], ["O", "8d", 0.1899, 0.5312, 0.1453]], "relaxed_in": "r²SCAN", "starting_structure": "a calculated one from the Materials Project"}, "ground_state": {"method": "r²SCAN", "program": "our DFT code", "energy_above_hull_meV_per_atom": 40, "magnetic_order": "none"}, "notes_on_the_results": {"notes": ["Charges from +1 to −1 were calculated, in a supercell of 96 atoms whose images lie 9.8 Å apart. There, at one mean-value k-point, away from Γ, VASP relaxed 14 defect structures with PBEsol, and then, with r²SCAN, the best at each charge that the defect held. A relaxation stops, often at its first step in the second functional, once it is predicted to gain under 4 meV more in the first or 8 meV in the second, and that gain is counted. One that runs out of steps may have up to 50 meV left. The size correction (after Kumagai and Oba) uses a static permittivity of 8.6 to 16.8 by axis. Of three sites it is on the one that is lowest at a charge of +1, by 0.72 and 1.84 eV in PBEsol. Its other charges were started only there, and on another site its levels may differ. Of the four sites that O has, only three were calculated.", "VASP then ran DD-RSH-CAM on two of the defect's structures and on the perfect cell, with the atoms held. Those are the states that were stable in r²SCAN or might become so, and the hybrid hasn't tested any other charge. The valence-band top is the perfect cell's highest level, moved by r²SCAN's step from its k-point to the true top, and the gap of 8.4 eV is DD-RSH-CAM's by our DFT code. DD-RSH-CAM's share of exact exchange falls from 100% at short range to 36% at long range, which is the inverse of the crystal's electronic permittivity, and is half way between at 0.4 Å.", "As the Fermi level rises through the gap, the defect's charge seems to go from +1 to −1. (+1/−1) isn't settled: at a charge of 0, the search for a trapped electron found only one that has at most a quarter of its orbital on any one atom, and whose depth this method can't give. Such a carrier can still be a small polaron that one atom shares with its neighbours. By r²SCAN or r²SCAN+rVV10, with the self-interaction taken out, most that we examined had over two thirds of their orbital on seven atoms. Whatever that state's energy, the charges +1 and −1 cross 7.23 eV above the valence-band top and 1.12 eV below the conduction-band bottom, so the donor level is at least that deep. The charge of −1 may not be stable at all, since the state at a charge of 0 may lie lower.", "Counting from the valence-band top, the study from r²SCAN's energies, in HSE06's gap of 6.0 eV, has (+1/−1) unsettled at 5.71 eV.", "At a charge of +1, it has 1 Al at 2.17 Å, where O had 2 Al at 1.74 Å (of which 1 Al is now 2.97 Å away), and lies 0.4 Å off the site, and one Al atom has moved 1.1 Å away from the defect's site. At a charge of −1, it has 3 Al at 2.61 to 3.15 Å, 7 O at 2.78 to 3.08 Å and 2 Ba at 2.97 to 3.09 Å, where O had 2 Al at 1.74 Å, 2 O at 2.79 to 2.82 Å and 1 Ba at 2.92 Å (of which 1 Al is now 3.18 Å away), and lies 2.1 Å off the site, and one O atom has moved 1.2 Å away from the defect's site.", "At a charge of −1, DD-RSH-CAM leaves a force of 0.8 eV/Å, net of any in the perfect cell, on an atom, so that state might gain up to some tenths of an eV by relaxing.", "At a charge of −1 at least one starting structure didn't settle, or rearranged the whole cell, and is left out.", "At a charge of −1 it has moved so far that it is really an interstitial beside a vacancy. Only the nearest neighbours are listed, so longer bonds may be left out.", "The remaining notes are on the crystal's structure and ground state.", "The crystal's relaxation began in space group Pmc2_1 with 48 atoms in the primitive cell, and ended within 0.03 Å of the higher symmetry of space group Pnma.", "Another structure of this formula, one built by analogy with a form of SrAl₄O₇, in space group C2/c, lies 24 meV per atom below the crystal."]}, "run_times": {"this_property": ["Our DFT code, r²SCAN DFPT permittivity and Born charges with their ground state (48 atoms, 16 k-points, further k-points of its own for the field's response): 36 s on 16 vCPUs (AMD EPYC).", "Our DFT code, RPA@r²SCAN dielectric matrix at one q-point with its ground state (48 atoms, 2 k-points, 2,704 empty bands, 100 eV screening cutoff): 3.2 min on 16 vCPUs (AMD EPYC).", "Our DFT code, DD-RSH-CAM single point (48 atoms, 8 k-points): 2.0 min on 32 vCPUs (AMD EPYC).", "Our DFT code, DD-RSH-CAM's screened stand-in single point with band energies (48 atoms, 8 k-points, bands at 1 k-point): 2.4 min on 32 vCPUs (AMD EPYC).", "Our DFT code, r²SCAN single point (48 atoms, 16 k-points): 42 s on 4 vCPUs (Intel Xeon).", "Our DFT code, r²SCAN single point (48 atoms, 72 k-points): 41 s on 16 vCPUs (Intel Xeon).", "Our DFT code, HSE06 single point with band energies (48 atoms, 8 k-points, bands at 1 k-point): 91 s on 32 vCPUs (AMD EPYC).", "Our DFT code, r²SCAN single point with band energies (48 atoms, 32 k-points, bands at 4 k-points): 15 s on 16 vCPUs (AMD EPYC).", "Our DFT code, r²SCAN DFPT Γ-point phonons, permittivity and Born charges with their ground state (48 atoms, 16 k-points, further k-points of its own for the field's response): 4.8 min on 16 vCPUs (Intel Xeon).", "pydefect, finite-size charge corrections, 18 runs: 2 to 7 s each on 4 vCPUs, summing to 48 s.", "Its runs, timed or not, include those on the perfect crystal, and the semilocal search for the defect's structures."]}}